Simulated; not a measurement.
{"formula": "BaO", "space_group": "Fm-3m", "property": "the bulk modulus, at the volume where the RPA's energy is least", "method": {"name": "the RPA on the bulk modulus, starting from the crystal as relaxed in r²SCAN", "program": "VASP 6.6.1; our DFT code", "by_quantity": ["bulk modulus: RPA"], "in_general": "Exact exchange plus correlation in the random-phase approximation (RPA), on r²SCAN's orbitals, at five volumes, without vibrations. The ground state's own method gives the curve's shape. Against measurements listed by Goldzak et al. (2022) and Levämäki et al. (2014), it missed on average by 2% for seven simple insulators, 4% for ten nonmagnetic transition metals and 7% for five soft metals. r²SCAN missed by 3, 8 and 6%. VASP gives the exchange and correlation energies, or our DFT code for a soft metal, and in a check the other repeats them. Our own scripts choose the cells, combine and extrapolate the runs, and fit the curve.", "caveats": ["The error is judged from the energies' scatter and their changes with the settings, and from the error of the volume, on which a modulus depends steeply. It leaves out the RPA's own error."]}, "notes": ["VASP calculated the energy by the RPA, with exact exchange, on r²SCAN's orbitals, at 17.44, 19.27, 21.30, 23.54 and 26.02 Å³ per atom.", "The error is judged from the energies' scatter and their changes with the settings, and from the error of the volume, on which a modulus depends steeply. It leaves out the RPA's own error. The calculations went as far as 125 k-points."], "structure": {"cell": {"a": 5.544}, "sites": [["Ba", "4a", 0, 0, 0], ["O", "4b", 0.5, 0.5, 0.5]], "relaxed_in": "r²SCAN", "starting_structure": "a measured one from the Crystallography Open Database"}, "values": {"bulk_modulus_by_the_RPA_in_GPa": 77}, "notes_on_the_results": {"notes": ["Bulk modulus by the RPA: 77 ± 4 GPa, at zero pressure and without vibrations. That is at 21.21 Å³ per atom, where its energy is least.", "From the same cells r²SCAN gives 76 GPa, at its own 21.30 Å³ per atom. The two methods' own moduli differ by no more than the error, so this doesn't settle which is the larger.", "At those volumes the RPA's energy lies 231, 49, 0, 52 and 178 meV per atom above the lowest of them, and r²SCAN's figures are 239, 55, 0, 46 and 170.", "r²SCAN's curve is scaled and tilted to fit the RPA's energies, which scatter about it by 1.2 meV per atom. The symmetry is kept, so nothing here tests whether the crystal is stable."], "on_the_method": {"uncertainty_of_the_calculation": {"bulk modulus": "3.1 GPa"}}}, "run_times": {"this_calculation": ["Our DFT code, r²SCAN relaxation in a fixed cell, 5 runs (2 atoms, 1,024 k-points, 1 step): 1 to 4 s each on 4 vCPUs, summing to 10 s."]}}